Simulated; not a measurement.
{"material": "amorphous Si₉₅Ti₅ oxynitride with 30% N", "family": "silicate, aluminate and oxynitride glasses", "design": {"Al": 0, "Mg": 0, "Sr": 0, "La": 0, "Y": 0, "Sc": 0, "Ta": 0, "Ti": 5, "nitrogen": 30}, "nominal_atomic_percent": {"Si": 34.68, "Ti": 1.82, "O": 44.44, "N": 19.05}, "method": "A learned potential (a NEP fitted to r²SCAN) cooled 16 melts of about 399 atoms from 4220 K at 7 K/ps in LAMMPS. Anions were kept from pairing in the melts, and any percentage of N in the name is of the anions. The densities and neighbours are the potential's, at 300 K, over the 16 that stayed amorphous. The mean coordination counts the anions around a cation, which lie within 2.1 Å of Si and 2.55 Å of Ti, or 0.1 Å more for nitrogen. The neighbours are counted in the same way. The rest are means over small cells, which the potential quenched faster. r²SCAN in the DFT code relaxed the atoms without spin, in a cell whose volume the potential had set, and HSE06 was run on the result. A gap lies between a cell's highest filled and lowest empty levels at Γ, so tail and defect states count. The formation energy is from the elements' crystals and O₂ and N₂ molecules, with no correction. The quench is many orders of magnitude faster than any real melt's, and the glass has no hydrogen or pores, so a deposited film may be denser or lighter. This composition may crystallise, unmix or lose nitrogen when it is really melted.", "check_against_measurements": {"summary": "This method's density was compared with 56 measurements on bulk silicate, aluminate and oxynitride glasses, of which 23 were new after the potential's last refit. It was 4% low on average and 11% low at worst, in the only glass with Ta, and a change between two glasses was off by 3.7% (root mean square). Only one glass had Ti, and every one with nitrogen also had Mg, Sr, Sc, Y or La. The number density is the same quantity over the known mean mass, so it has the same errors. No deposited film was compared, and nor was any gap, formation energy or coordination number.", "properties": {"density": {"bar": "met", "least_change_taken_as_resolved": "8%"}, "number density": {"bar": "met", "least_change_taken_as_resolved": "8%"}}}, "density_g_per_cm3": {"mean": 2.586, "standard_error": 0.013}, "atoms_per_nm3": {"mean": 76.369, "standard_error": 0.365}, "mean_coordination": {"mean": 4.019, "standard_error": 0.003}, "formation_energy_ev_per_atom": {"mean": -2.263, "standard_error": 0.011}, "r2scan_gap_ev": {"mean": 2.219, "standard_error": 0.221}, "hse06_gap_ev": {"mean": 3.361, "standard_error": 0.235}, "each_glass_density_g_per_cm3": [2.49, 2.542, 2.602, 2.593, 2.573, 2.588, 2.562, 2.632, 2.662, 2.627, 2.682, 2.599, 2.582, 2.571, 2.56, 2.507], "neighbours": {"Si": {"O": {"number": 2.467, "distance_angstrom": 1.634}, "N": {"number": 1.53, "distance_angstrom": 1.74}}, "Ti": {"O": {"number": 2.578, "distance_angstrom": 1.918}, "N": {"number": 1.862, "distance_angstrom": 1.987}}}, "small_cells": {"asked": 6, "relaxed": 6, "with_hse06": 6, "whose_relaxation_ended_early": 0, "with_crystalline_order": 0}, "run_times": ["a learned potential's quench at 7 K/ps in LAMMPS, 4 melts to a run, 4 runs (397 to 400 atoms): 4,833 to 4,891 s each on 4 vCPUs (AMD EPYC).", "a learned potential's quench of 6 small cells in LAMMPS (82 atoms): 257 s on 4 vCPUs (AMD EPYC).", "r²SCAN relaxation, 6 runs (77 to 82 atoms): 31 to 56 s each on 16 vCPUs (AMD EPYC).", "r²SCAN single point, 6 runs (77 to 82 atoms): 6 to 12 s each on 16 vCPUs (AMD EPYC, Intel Xeon).", "HSE06 single point, 6 runs (77 to 82 atoms): 12 to 31 s each on 16 vCPUs (AMD EPYC, Intel Xeon)."]}